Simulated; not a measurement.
{"formula": "FrK2Ga9", "space_group": "I-4m2", "property": "relaxed structure and formation energy", "method": {"name": "r²SCAN", "program": "dft", "known_error": "On alloys and other crystals with few anions or none in our tests, it missed measured formation enthalpies by 0.05 eV per atom and volumes by 1.5% on average."}, "notes": ["A learned potential took the relaxation's first steps, and DFT finished it. No distortion of lower symmetry was looked for, except any that an order of spins or orbitals brings, so the crystal may be unstable against one.", "The values with spin–orbit coupling rest on a further run, with no atom moved. All the others leave it out.", "The hull is built from a list of measured and predicted phases of these elements, in the same method. Most of those were relaxed by a learned potential and then loosely by DFT, which in a few left the potential's cell as it was.", "A label such as Ga1 counts that element's sites, in the structure's order.", "Our list of phases has no other structure of this formula, so none was compared.", "Nearly all the compounds of Fr from which the hull is built are copies of like elements' compounds, so a missing competing phase is likelier than usual.", "Francium has no stable isotope, so this crystal is radioactive."], "caution": "Some of these results are doubtful; see the notes after them.", "structure": {"cell": {"a": 6.253, "c": 15.25}, "sites": [["Fr", "2a", 0, 0, 0], ["K", "4f", 0, 0.5, 0.1284], ["Ga", "2b", 0, 0, 0.5], ["Ga", "8i", 0.2064, 0, 0.2248], ["Ga", "8i", 0.3046, 0, 0.3897]], "relaxed_in": "r²SCAN", "before_relaxation": {"source": "a guess, made by putting other elements into another crystal's structure, with its cell estimated from like compounds, by learned potentials and a fit to DFT's volumes", "space_group": "I-4m2", "cell": {"a": 6.27, "c": 15.17}, "sites": [["Fr", "2a", 0, 0, 0], ["K", "4f", 0, 0.5, 0.1279], ["Ga", "2b", 0, 0, 0.5], ["Ga", "8i", 0.2075, 0, 0.2213], ["Ga", "8i", 0.3034, 0, 0.3882]]}}, "values": {"formation_energy_eV_per_atom": -0.196, "energy_above_hull_meV_per_atom": 13, "band_gap_eV": 0.26, "gap_is_direct": false, "least_direct_gap_eV": 0.45, "density_g_per_cm3": 5.17, "volume_Å3_per_atom": 24.84, "magnetic_order": "none", "formation_energy_with_spin_orbit_eV_per_atom": -0.199, "band_gap_with_spin_orbit_eV": 0.25, "least_direct_gap_with_spin_orbit_eV": 0.44, "dimensions_of_bonding": 3, "is_polar": false, "nearest_neighbours_Å": {"Ga–Ga": 2.44, "Fr–Ga": 3.66, "K–Ga": 3.67}, "neighbours": {"Fr": "12 Ga (4 at 3.66 and 8 at 3.75 Å) and 4 K at 3.69 Å", "K": "16 Ga at 3.67 to 4.06 Å, 2 Fr at 3.69 Å and 1 K at 3.71 Å", "Ga1": "4 Ga at 2.54 Å and 4 K at 3.69 Å", "Ga2": "6 Ga at 2.58 to 2.81 Å, 1 Fr at 3.66 Å and 4 K (2 at 3.69 and 2 at 4.06 Å) [2 more Ga at 3.67 to 3.96 Å]", "Ga3": "5 Ga at 2.44 to 2.81 Å, 3 K (2 at 3.67 and 1 at 3.84 Å) and 2 Fr at 3.75 Å [1 more Ga at 3.81 Å]"}, "lowest_mixture_of_other_formulas": [{"formula": "K3Ga13", "space_group": "Cmcm", "share_of_atoms": 0.542, "formation_energy_eV_per_atom": -0.215, "structure_is_from": "the Materials Project"}, {"formula": "KGa3", "space_group": "I-4m2", "share_of_atoms": 0.26, "formation_energy_eV_per_atom": -0.23, "structure_is_from": "the Materials Project"}, {"formula": "Fr8Ga11", "space_group": "R-3c", "share_of_atoms": 0.198, "formation_energy_eV_per_atom": -0.167, "structure_is_by_analogy": true}], "energy_above_that_mixture_meV_per_atom": 13}, "notes_on_the_results": {"notes": ["With a gap as narrow as this crystal's, r²SCAN can put the wrong valley lowest, as it does in Ge.", "The formation energy is relative to bcc Fr (a calculated form, as the solid has never been made), bcc K and α-Ga.", "The relaxed crystal is itself among the listed phases, one built by analogy with a form of CsK₂Ga₉.", "No moments survive from a start with parallel spins.", "The band gap is indirect, from a point near k = (0.39, 0.11, 1) to the zone-boundary point k = (0.5, 0.5, 0). The least direct gap lies at a point near k = (0.42, 0.42, 0). Here k is in the reciprocal axes of the conventional cell.", "In r²SCAN, a gap as narrow as this crystal's is often half the real one, or less."]}, "run_times": {"relaxation_and_ground_state": ["The learned potential PET-MAD, first guess at the structure, which DFT may not use (12 atoms): 12 s on 4 vCPUs (Intel Xeon).", "r²SCAN single point, 5 runs (12 atoms): from 7 s (36 k-points, light settings) to 23 s (32 k-points, spin-polarised) on 4 vCPUs (AMD EPYC), summing to 69 s.", "r²SCAN relaxation (12 atoms, 75 k-points, 6 steps): 72 s on 4 vCPUs (AMD EPYC).", "r²SCAN single point with band energies, 2 runs (12 atoms, 75 k-points): 21 s (bands at 77 k-points) and 33 s (bands at 63 k-points) on 16 vCPUs (Intel Xeon).", "r²SCAN single point with band energies, 3 runs (12 atoms, 75 k-points): from 25 s (bands at 34 k-points) to 97 s (bands at 56 k-points) on 4 vCPUs, summing to 2.6 min.", "r²SCAN+SOC single point with band energies (12 atoms, 36 k-points, bands at 11 k-points): 54 s on 16 vCPUs (Intel Xeon).", "Together these used 49 vCPU-minutes."]}}